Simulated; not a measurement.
{"formula": "KLiIrBr6", "space_group": "P-31c", "property": "electric field gradients and quadrupole couplings", "method": {"name": "r²SCAN+rVV10", "program": "dft", "known_error": "These runs use the DFT code's usual PAW data, as the ground state did."}, "notes": ["The gradients are for atoms at rest. Vzz is the tensor's principal value of largest size. A coupling is the size of eQVzz/h, for the isotope's tabulated quadrupole moment Q (Stone, IAEA, INDC(NDS)-0833, 2021).", "Spin–orbit coupling is left out, which can move the gradients at and beside Ir. In our tests it moved some heavy elements' by next to nothing, and Bi's in Bi₂Se₃ by over half.", "The gradient at Ir depends on how its open d shell is filled, which spin–orbit coupling, left out here, can change. In our tests on four salts of Fe with nearly degenerate d orbitals, the splittings were mostly 1.6 to 3 times too large.", "The remaining notes are on the crystal's structure and ground state.", "Without a U, r²SCAN+rVV10 can turn an insulating oxide or halide with moments into a metal.", "The magnetic orders were compared without spin–orbit coupling, which is strong on Ir, and can change which is lowest.", "r²SCAN+rVV10 can give a metal moments that are too large, or that the real one lacks, and can choose the wrong order."], "caution": "Some of these results are doubtful; see the notes after them.", "values": {"sites": {"K": {"Vzz_1e21_V_per_m2": -1.04, "asymmetry": 0.34, "isotope": "39K", "quadrupole_coupling_size_MHz": 1.52, "highest_NQR_line_MHz": 0.775}, "Li": {"Vzz_1e21_V_per_m2": 0.02}, "Ir": {"Vzz_1e21_V_per_m2": -26.3, "asymmetry": 0.08, "Vzz_axis": "at 47° to its shortest bond (to Br)", "isotope": "191Ir", "quadrupole_coupling_size_MHz": 519, "highest_NQR_line_MHz": 260}, "Br": {"Vzz_1e21_V_per_m2": 44.9, "asymmetry": 0.16, "isotope": "79Br", "quadrupole_coupling_size_MHz": 335, "highest_NQR_line_MHz": 168}}}, "structure": {"cell": {"a": 6.684, "c": 13.982}, "sites": [["K", "2b", 0, 0, 0], ["Li", "2c", "1/3", "2/3", 0.25], ["Ir", "2d", "2/3", "1/3", 0.25], ["Br", "12i", 0.0209, 0.378, 0.6466]], "relaxed_in": "r²SCAN+rVV10", "starting_structure": "a calculated one from the Alexandria database"}, "ground_state": {"method": "r²SCAN+rVV10", "program": "dft", "energy_above_hull_meV_per_atom": 73, "magnetic_order": "ferromagnetic", "kind_of_order_is_decided_in_this_method": false}, "notes_on_the_results": {"notes": ["By Löwdin's projections in the DFT code, Ir's d orbitals hold 7.56 electrons, and dxy + dx²−y² − (dxz + dyz)/2 − dz² is −0.34, with z along the axis of Vzz. These counts move charge from anions to cations, so they compare only between sites with like neighbours, and to about 0.03 electron. A positive imbalance makes Vzz more positive, but uneven p orbitals, which aren't counted, often outweigh it.", "The gradient at Ir is less sure than the known error says.", "At K, Li and Br, a coarser mesh of k-points may change the gradient by up to a quarter, or by 0.04 × 10²¹ V/m² where it is small.", "At Li the asymmetry comes out as 0.50, and 7Li's coupling and highest NQR line as 0.016 and 0.008 MHz. Only Vzz is given as a value, and it shows only that the gradient is near zero, since in a metal so small a one may be mostly the k-mesh's noise.", "The gradients are those of the magnetic state, whose order, uneven filling of the orbitals or slight distortion can give a site a gradient or an asymmetry that the structure's symmetry forbids. Where it makes a site's atoms differ, the largest is given. Vzz runs from +42.7 to +44.9 at Br. An NQR line leaves out the hyperfine field of that order, which would split it.", "The remaining notes are on the crystal's structure and ground state.", "The magnetic order is undecided, since the lowest states are too close to rank with confidence.", "A distortion to a lower symmetry strains the crystal by up to 1.2% and shifts atoms by up to 0.06 Å, which is averaged out in the structure that is given.", "We don't give the band gap with spin–orbit coupling, which is in doubt."]}, "run_times": {"this_property": ["r²SCAN+rVV10 single point with electric field gradients (18 atoms, 384 k-points, spin-polarised): 2.0 min on 16 vCPUs (Intel Xeon).", "r²SCAN+rVV10 single point with electric field gradients on a coarser k-mesh as a check (18 atoms, 180 k-points, spin-polarised): 1.7 min on 16 vCPUs (Intel Xeon).", "r²SCAN+rVV10 single point (18 atoms, 180 k-points, spin-polarised): 2.7 min on 16 vCPUs (Intel Xeon).", "Together these used 1.7 vCPU-hours."]}}